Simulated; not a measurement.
{"formula": "C12H21ClN2O", "space_group": "P-1", "property": "electric field gradients and quadrupole couplings", "method": {"name": "r²SCAN+rVV10", "program": "dft", "known_error": "In our tests on 74 crystals, 83 quadrupole couplings of various elements lay typically 10% from the measured ones, and within 25% four times in five, though small ones can be far off."}, "notes": ["The gradients are for atoms at rest. Vzz is the tensor's principal value of largest size. A coupling is the size of eQVzz/h, for the isotope's tabulated quadrupole moment Q (Stone, IAEA, INDC(NDS)-0833, 2021). A site's number counts its element's sites in the structure's order.", "Our tests had no ²H, and no ¹⁴N in a molecule. Where water or a CH₃, NH₃ or NH₄ group turns, a measured coupling is an average, and can be far smaller.", "The remaining notes are on the crystal's structure and ground state.", "In a crystal of molecules, the gap in r²SCAN+rVV10 was typically 35 to 45% narrower than by G₀W₀ in our tests."], "caution": "Some of these results are doubtful; see the notes after them.", "values": {"sites": {"C1": {"Vzz_1e21_V_per_m2": 2.26, "asymmetry": 0.49}, "C2": {"Vzz_1e21_V_per_m2": 2.31, "asymmetry": 0.37}, "C3": {"Vzz_1e21_V_per_m2": -2.53, "asymmetry": 0.28}, "C4": {"Vzz_1e21_V_per_m2": 0.69, "asymmetry": 0.74}, "C5": {"Vzz_1e21_V_per_m2": 2.25, "asymmetry": 0.48}, "C6": {"Vzz_1e21_V_per_m2": 0.71, "asymmetry": 0.25}, "C7": {"Vzz_1e21_V_per_m2": 3.67, "asymmetry": 0.24}, "C8": {"Vzz_1e21_V_per_m2": 2.83, "asymmetry": 0.3}, "C9": {"Vzz_1e21_V_per_m2": 2.57, "asymmetry": 0.12}, "C10": {"Vzz_1e21_V_per_m2": 3.43, "asymmetry": 0.17}, "C11": {"Vzz_1e21_V_per_m2": 2.69, "asymmetry": 0.13}, "C12": {"Vzz_1e21_V_per_m2": 2.84, "asymmetry": 0.23}, "H1": {"Vzz_1e21_V_per_m2": 2.49, "asymmetry": 0.04, "isotope": "2H", "quadrupole_coupling_size_MHz": 0.172, "highest_NQR_line_MHz": 0.13}, "H2": {"Vzz_1e21_V_per_m2": 2.67, "asymmetry": 0.05, "isotope": "2H", "quadrupole_coupling_size_MHz": 0.184, "highest_NQR_line_MHz": 0.141}, "H3": {"Vzz_1e21_V_per_m2": 2.74, "asymmetry": 0.03, "isotope": "2H", "quadrupole_coupling_size_MHz": 0.189, "highest_NQR_line_MHz": 0.144}, "H4": {"Vzz_1e21_V_per_m2": 3.58, "asymmetry": 0.11, "isotope": "2H", "quadrupole_coupling_size_MHz": 0.248, "highest_NQR_line_MHz": 0.193}, "H5": {"Vzz_1e21_V_per_m2": 2.53, "asymmetry": 0.04, "isotope": "2H", "quadrupole_coupling_size_MHz": 0.175, "highest_NQR_line_MHz": 0.133}, "H6": {"Vzz_1e21_V_per_m2": 2.69, "asymmetry": 0.03, "isotope": "2H", "quadrupole_coupling_size_MHz": 0.186, "highest_NQR_line_MHz": 0.141}, "H7": {"Vzz_1e21_V_per_m2": 2.77, "asymmetry": 0.03, "isotope": "2H", "quadrupole_coupling_size_MHz": 0.191, "highest_NQR_line_MHz": 0.145}, "H8": {"Vzz_1e21_V_per_m2": 2.68, "asymmetry": 0.03, "isotope": "2H", "quadrupole_coupling_size_MHz": 0.185, "highest_NQR_line_MHz": 0.14}, "H9": {"Vzz_1e21_V_per_m2": 2.7, "asymmetry": 0.05, "isotope": "2H", "quadrupole_coupling_size_MHz": 0.187, "highest_NQR_line_MHz": 0.142}, "H10": {"Vzz_1e21_V_per_m2": 2.82, "asymmetry": 0.01, "isotope": "2H", "quadrupole_coupling_size_MHz": 0.195, "highest_NQR_line_MHz": 0.147}, "H11": {"Vzz_1e21_V_per_m2": 3.56, "asymmetry": 0.11, "isotope": "2H", "quadrupole_coupling_size_MHz": 0.246, "highest_NQR_line_MHz": 0.191}, "H12": {"Vzz_1e21_V_per_m2": 2.65, "asymmetry": 0.06, "isotope": "2H", "quadrupole_coupling_size_MHz": 0.183, "highest_NQR_line_MHz": 0.14}, "H13": {"Vzz_1e21_V_per_m2": 2.83, "asymmetry": 0.09, "isotope": "2H", "quadrupole_coupling_size_MHz": 0.196, "highest_NQR_line_MHz": 0.151}, "H14": {"Vzz_1e21_V_per_m2": 2.68, "asymmetry": 0.07, "isotope": "2H", "quadrupole_coupling_size_MHz": 0.185, "highest_NQR_line_MHz": 0.142}, "H15": {"Vzz_1e21_V_per_m2": 2.02, "asymmetry": 0.04, "isotope": "2H", "quadrupole_coupling_size_MHz": 0.139, "highest_NQR_line_MHz": 0.106}, "H16": {"Vzz_1e21_V_per_m2": 2.84, "asymmetry": 0.04, "isotope": "2H", "quadrupole_coupling_size_MHz": 0.196, "highest_NQR_line_MHz": 0.149}, "H17": {"Vzz_1e21_V_per_m2": 2.88, "asymmetry": 0.06, "isotope": "2H", "quadrupole_coupling_size_MHz": 0.199, "highest_NQR_line_MHz": 0.152}, "H18": {"Vzz_1e21_V_per_m2": 2.66, "asymmetry": 0.07, "isotope": "2H", "quadrupole_coupling_size_MHz": 0.184, "highest_NQR_line_MHz": 0.141}, "H19": {"Vzz_1e21_V_per_m2": 2.71, "asymmetry": 0.06, "isotope": "2H", "quadrupole_coupling_size_MHz": 0.187, "highest_NQR_line_MHz": 0.143}, "H20": {"Vzz_1e21_V_per_m2": 2.79, "asymmetry": 0.07, "isotope": "2H", "quadrupole_coupling_size_MHz": 0.193, "highest_NQR_line_MHz": 0.148}, "H21": {"Vzz_1e21_V_per_m2": 2.42, "asymmetry": 0.04, "isotope": "2H", "quadrupole_coupling_size_MHz": 0.167, "highest_NQR_line_MHz": 0.127}, "O": {"Vzz_1e21_V_per_m2": -12.8, "asymmetry": 0.88, "isotope": "17O", "quadrupole_coupling_size_MHz": 7.91, "highest_NQR_line_MHz": 2.13}, "N1": {"Vzz_1e21_V_per_m2": -11.7, "asymmetry": 0.0, "isotope": "14N", "quadrupole_coupling_size_MHz": 5.78, "highest_NQR_line_MHz": 4.34}, "N2": {"Vzz_1e21_V_per_m2": -2.71, "asymmetry": 0.89, "isotope": "14N", "quadrupole_coupling_size_MHz": 1.34, "highest_NQR_line_MHz": 1.3}, "Cl": {"Vzz_1e21_V_per_m2": 3.55, "asymmetry": 0.79, "Vzz_axis": "towards a neighbouring H", "isotope": "35Cl", "quadrupole_coupling_size_MHz": 7.0, "highest_NQR_line_MHz": 3.85}}}, "structure": {"cell": {"a": 7.447, "b": 9.267, "c": 10.192, "alpha": 73.95, "beta": 75.15, "gamma": 69.58}, "sites": [["C", "2i", 0.0443, 0.4298, 0.3352], ["C", "2i", 0.0766, 0.8205, 0.3255], ["C", "2i", 0.0942, 0.7377, 0.4622], ["C", "2i", 0.1157, 0.1177, 0.7225], ["C", "2i", 0.191, 0.1498, 0.3818], ["C", "2i", 0.2281, 0.9319, 0.0856], ["C", "2i", 0.238, 0.455, 0.26], ["C", "2i", 0.2436, 0.8442, 0.2317], ["C", "2i", 0.2753, 0.681, 0.504], ["C", "2i", 0.388, 0.1669, 0.306], ["C", "2i", 0.4238, 0.7848, 0.2745], ["C", "2i", 0.4395, 0.704, 0.4098], ["H", "2i", 0.0334, 0.576, 0.7408], ["H", "2i", 0.043, 0.4696, 0.6172], ["H", "2i", 0.1049, 0.1553, 0.8178], ["H", "2i", 0.0707, 0.3194, 0.0165], ["H", "2i", 0.1132, 0.1358, 0.3096], ["H", "2i", 0.1638, -0.0113, 0.7471], ["H", "2i", 0.1159, 0.0459, 0.0825], ["H", "2i", 0.1884, 0.8664, 0.0287], ["H", "2i", 0.2115, 0.0429, 0.4628], ["H", "2i", 0.2271, 0.1587, 0.6438], ["H", "2i", 0.2137, 0.4153, 0.9339], ["H", "2i", 0.2191, 0.5571, 0.1744], ["H", "2i", 0.2876, 0.6207, 0.6102], ["H", "2i", 0.3169, 0.4696, 0.3298], ["H", "2i", 0.3012, 0.3082, 0.1201], ["H", "2i", 0.3661, 0.952, 0.0298], ["H", "2i", 0.4197, 0.3418, 0.5578], ["H", "2i", 0.4725, 0.1725, 0.3767], ["H", "2i", 0.4704, 0.0696, 0.2535], ["H", "2i", 0.4475, 0.1997, 0.7999], ["H", "2i", 0.4992, 0.3306, 0.155], ["O", "2i", 0.2093, 0.3093, 0.9833], ["N", "2i", 0.0764, 0.2868, 0.4436], ["N", "2i", 0.3625, 0.3156, 0.1994], ["Cl", "2i", 0.2256, 0.6522, 0.8863]], "relaxed_in": "r²SCAN+rVV10", "starting_structure": "a measured one from the Crystallography Open Database"}, "ground_state": {"method": "r²SCAN+rVV10", "program": "dft", "energy_above_hull_meV_per_atom": 113, "magnetic_order": "none"}, "notes_on_the_results": {"notes": ["By Löwdin's projections, Cl's p orbital along the axis of Vzz holds 1.82 electrons, and the two across it 1.92 each on average. These counts move charge from anions to cations, so they compare only between sites with like neighbours, and to about 0.03 electron. In our tests an imbalance of under 0.2 electron followed the gradient poorly.", "Where the asymmetry is near 1, Vzz's sign and axis say little."]}, "run_times": {"this_property": ["r²SCAN+rVV10 single point with electric field gradients (74 atoms, 72 k-points): 41 s on 16 vCPUs (Intel Xeon).", "r²SCAN+rVV10 single point (74 atoms, 72 k-points): 73 s on 16 vCPUs (Intel Xeon).", "Together these used 30 vCPU-minutes."]}}